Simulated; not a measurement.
{"step": "Si• + H₂ → Si–H + H", "site": "a dangling bond on Si, backed by two Si and one O", "place": "0.5 Å into the Si from interface 4, the lower (001) face of Si under SiO₂", "stack": "HfO₂/SiO₂ on Si(001) (model 2)", "series": ["the step X• + H₂ → X–H + H (X is the site's own atom), at the dangling bonds in a stack of HfO₂/SiO₂ on Si(001) (model 2)"], "model": "The clean cell has 289 atoms and is 10.9 × 10.9 Å in the plane. It repeats 16 Å of Si, 6 Å of amorphous SiO₂, 11 Å of amorphous HfO₂ and 6 Å of amorphous SiO₂, with no vacuum. The cell is a periodic stack of 16 Å of Si(001), at its own r²SCAN lattice in the plane, and 11 Å of amorphous HfO₂, of about 9.3 g/cm³, with 6 Å of amorphous SiO₂ between them on each side. The channel's two faces have 24 Si–O and 4 Si–H bonds, and 2 Si–Si between their own atoms. The film has just enough oxygen to close every shell. The learned potentials NEP89 and PET-MAD melted the film and cooled it over about 160 ps, with restraints that kept the faces' chosen bonds, the layers and a small dipole, and kept it from crystallising. It was chosen from several such quenches for a clean gap and a weak field in the channel, in r²SCAN. r²SCAN made and undid 48 defects in it, to let it settle, and relaxed its atoms and its period. A real interface has many local structures, and this is only one model. The disorder of so small a cell leaves a built-in field of about 0.6 V/nm in the film, in HSE06, which shifts its levels with depth.", "method": "Plane-wave PAW DFT in our DFT code, with waves that fade out about a cutoff of 510 eV and end at 561, the one k-point (¼, ¼, ¼) and 0.01 eV of Gaussian smearing. A model of springs sketched routes for this step, with its possible partners and the sides from which they meet. A learned potential followed those, and proposed 2 routes. The meta-GGA r²SCAN took a single point at each one's top, and relaxed the ends of each, with all atoms free in a fixed lattice. It ran a climbing-image nudged elastic band of five inner images on 2 of them, and the one with about the lowest top is given, with a preference for the named bonds and for low ends. That path dipped under an end, so it was run again from the dip. The screened hybrid HSE06 then relaxed that route's ends and band again. The values in the double range-separated hybrid HISS and the long-range corrected hybrid LC-ωPBE are single points on HSE06's structures. The values in r²SCAN+rVV10 and the GGA RPBE are single points on r²SCAN's structures. The periodic images of each stage's fitted dipole are removed by this study's own model of layered dielectrics. Every functional's start, top and end were solved with a search for lower electronic states. This is one step at one site of one model, and another mechanism can be lower. The energies have no vibrations, tunnelling or temperature.", "known_errors": "Against 10 measured activation energies of H₂'s reaction with dangling bonds and of the H's loss, with zero-point terms, HSE06 was 0.35 eV off on average (16% of their size). That missed our marks, but beat predicting no change between like cases. The others' mean misses were: HISS 0.36 eV (17%), r²SCAN 0.39 eV (18%). At the Si and Ge of a channel, its barriers counted from H₂ in the gas were on average 0.33 eV too low (21%), and its energies to free an H atom 0.48 eV too high (18%). Some of the measured barriers count from H₂ dissolved in the oxide, which could move that first error by 0.1 eV (6%) either way. Those are all in Si, SiGe, SiC or SiO₂, and no other material's, passivant's or step's energy was checked. In 162 cases drawn at random, a wider search from another seed found a top over 0.1 eV lower in r²SCAN for 11, by up to 1.05 eV (65% of its barrier). In 124 cases, VASP's r²SCAN barrier on the same structures differed by 0.01 eV on average (0.9%). A site alone was relaxed once from the clean stack's structure, with no search for lower forms. ", "notes": ["In HSE06 and r²SCAN the H that is given off ends bonded to Si5, and not as a free atom."], "conventions": "The reaction energy is the end's less the start's. Each is this route's own local minimum, with the reactants or the products side by side, and their lowest form can lie well under it. Atoms keep their numbers in the clean stack, but for added ones and the site's own H, which follow those, and z runs across the layers. Each near atom is given in one periodic image, so a bond may cross the cell's edge. An IAO charge is an atom's charge in our DFT code's intrinsic atomic orbitals.", "bonds_in_HSE06": {"broken": ["Si5–Si13", "H290–H291"], "formed": ["Si4–H290", "Si5–H291"]}, "barrier_eV": {"HSE06": 0.94, "HISS": 1.06, "LC-ωPBE": 1.16, "r²SCAN": 0.87, "r²SCAN+rVV10": 0.88, "RPBE": 0.96}, "reverse_barrier_eV": {"HSE06": 1.19, "HISS": 1.4, "LC-ωPBE": 1.48, "r²SCAN": 1.11, "r²SCAN+rVV10": 1.1, "RPBE": 0.91}, "reaction_energy_eV": {"HSE06": -0.25, "HISS": -0.34, "LC-ωPBE": -0.31, "r²SCAN": -0.24, "r²SCAN+rVV10": -0.23, "RPBE": 0.05}, "eV over the neutral dangling bond alone and H₂ in the gas": {"start": {"HSE06": 0.01, "HISS": 0.0, "LC-ωPBE": 0.02, "r²SCAN": -0.02, "r²SCAN+rVV10": -0.11, "RPBE": 0.1}, "top": {"HSE06": 0.95, "HISS": 1.05, "LC-ωPBE": 1.19, "r²SCAN": 0.85, "r²SCAN+rVV10": 0.77, "RPBE": 1.05}, "end": {"HSE06": -0.24, "HISS": -0.35, "LC-ωPBE": -0.29, "r²SCAN": -0.26, "r²SCAN+rVV10": -0.33, "RPBE": 0.15}}, "eV over the neutral passivated site alone and a free H atom": {"start": {"HSE06": -0.88, "HISS": -0.82, "LC-ωPBE": -0.75, "r²SCAN": -1.03, "r²SCAN+rVV10": -1.1, "RPBE": -0.98}, "top": {"HSE06": 0.06, "HISS": 0.24, "LC-ωPBE": 0.41, "r²SCAN": -0.16, "r²SCAN+rVV10": -0.22, "RPBE": -0.03}, "end": {"HSE06": -1.13, "HISS": -1.16, "LC-ωPBE": -1.07, "r²SCAN": -1.27, "r²SCAN+rVV10": -1.32, "RPBE": -0.93}}, "reaction_energy_between_the_separated_parts_eV": {"HSE06": 0.89, "HISS": 0.82, "LC-ωPBE": 0.78, "r²SCAN": 1.01, "r²SCAN+rVV10": 0.99, "RPBE": 1.08}, "agreement_of_the_functionals": {"spread_of_the_barrier": "0.29 eV, or 31% of HSE06's barrier", "all_give_the_reaction_energy_one_sign": false}, "paths": {"HSE06": {"distance_along_it_angstrom": [0.0, 0.94, 2.38, 3.56, 4.61, 5.97, 7.53], "uncorrected_energy_eV": [0.0, 0.0, 0.11, 0.3, 0.94, -0.01, -0.25], "lengths_angstrom": {"Si4–H290": [3.99, 3.29, 2.55, 2.29, 1.63, 1.48, 1.49], "Si5–Si13": [2.42, 2.42, 2.42, 2.43, 2.43, 2.82, 3.1], "Si5–H291": [3.82, 3.62, 2.96, 2.49, 1.95, 1.51, 1.48], "H290–H291": [0.74, 0.75, 0.75, 0.76, 1.22, 2.7, 3.67]}}, "r²SCAN": {"distance_along_it_angstrom": [0.0, 0.81, 1.99, 3.33, 4.4, 5.94, 7.35], "uncorrected_energy_eV": [0.0, 0.01, 0.1, 0.32, 0.87, -0.06, -0.24], "lengths_angstrom": {"Si4–H290": [4.08, 3.38, 2.62, 2.31, 1.66, 1.48, 1.49], "Si5–Si13": [2.42, 2.42, 2.42, 2.43, 2.44, 2.85, 3.1], "Si5–H291": [3.83, 3.65, 3.03, 2.5, 1.88, 1.5, 1.48], "H290–H291": [0.74, 0.74, 0.75, 0.76, 1.17, 2.83, 3.7]}}}, "hydrogen's_vibrations_in_r²SCAN": {"moving_atoms_with_all_others_held": ["H290", "H291"], "harmonic_modes_per_cm": {"start": [49, 92, 137, 224, 238, 4403], "top": ["1390i", 469, 571, 833, 936, 1369], "end": [495, 638, 735, 739, 2142, 2154], "H₂ in the gas": [4437]}, "zero_point_energy_to_add_eV": {"barrier": {"H": -0.06, "D": -0.042}, "top_over_H₂_in_the_gas": {"H": -0.02, "D": -0.01}, "reverse_barrier": {"H": -0.169, "D": -0.12}, "reaction_energy": {"H": 0.109, "D": 0.077}}}, "rates": {"about": "Estimates as (kT/h) exp(−barrier/kT), with any zero-point term above, and with no entropy or tunnelling. They are for atoms that already lie as at that end, so the supply of a reactant isn't in them. A barrier under 0.15 eV has none, nor has a path with no top between its ends, or an end that is held or that lies over a dip. The isotope ratio is from the harmonic partition functions of the modes above. An error of 0.1 eV is a factor of 18 at 125 °C, and of 6 at 400 °C.", "forward at 125 °C": {"log10_per_second": {"HSE06": 1.8, "HISS": 0.3, "LC-ωPBE": -1.0, "r²SCAN": 2.7, "r²SCAN+rVV10": 2.5, "RPBE": 1.5}, "spread_in_decades": 3.7, "rate_over_that_with_D_for_every_moving_H": 4.2}, "forward at 400 °C": {"log10_per_second": {"HSE06": 6.6, "HISS": 5.7, "LC-ωPBE": 4.9, "r²SCAN": 7.1, "r²SCAN+rVV10": 7.0, "RPBE": 6.4}, "spread_in_decades": 2.2, "rate_over_that_with_D_for_every_moving_H": 2.8}, "reverse at 125 °C": {"log10_per_second": {"HSE06": 0.0, "HISS": -2.7, "LC-ωPBE": -3.7, "r²SCAN": 1.0, "r²SCAN+rVV10": 1.1, "RPBE": 3.5}, "spread_in_decades": 7.2, "rate_over_that_with_D_for_every_moving_H": 4.3}, "reverse at 400 °C": {"log10_per_second": {"HSE06": 5.5, "HISS": 3.9, "LC-ωPBE": 3.3, "r²SCAN": 6.1, "r²SCAN+rVV10": 6.2, "RPBE": 7.6}, "spread_in_decades": 4.3, "rate_over_that_with_D_for_every_moving_H": 2.4}}, "electrons_in_HSE06": {"gap of Si, eV": 1.13, "start": {"iao_charges": {"H290": 0.02, "H291": -0.02, "Si4": 0.54}, "hirshfeld_spins": {"Si4": 0.59}, "localised orbitals over the valence edge of Si": [{"eV": -0.19, "spin": "up", "filling": 1.0, "largest_shares": {"Si4": 0.41, "Si15": 0.08, "Si10": 0.08}}]}, "top": {"iao_charges": {"H290": -0.06, "H291": -0.04, "Si4": 0.69}, "hirshfeld_spins": {"H291": 0.23, "Si4": 0.17, "Si13": 0.1, "Si5": 0.1}, "localised orbitals over the valence edge of Si": [{"eV": -0.46, "spin": "up", "filling": 1.0, "largest_shares": {"H291": 0.13, "Si13": 0.09, "H290": 0.07, "Si4": 0.06}}, {"eV": 0.79, "spin": "down", "filling": 0.0, "largest_shares": {"H291": 0.23, "Si13": 0.1, "Si4": 0.09, "H290": 0.08}}]}, "end": {"iao_charges": {"H290": -0.09, "H291": -0.1, "Si4": 0.69}, "hirshfeld_spins": {"Si13": 0.43, "Si5": 0.08}, "localised orbitals over the valence edge of Si": [{"eV": 0.21, "spin": "up", "filling": 1.0, "largest_shares": {"Si13": 0.3, "H291": 0.06, "Si21": 0.05, "Si31": 0.05}}]}}, "ends_in_HSE06": {"start": [{"atom": "H290", "bonds_angstrom": {"H291": 0.744}}, {"atom": "H291", "bonds_angstrom": {"H290": 0.744}}, {"atom": "Si4", "bonds_angstrom": {"O108": 1.645, "Si10": 2.325, "Si15": 2.33}, "bond_angles_degrees": [105.2, 105.4, 111.2]}], "end": [{"atom": "H290", "bonds_angstrom": {"Si4": 1.485}}, {"atom": "H291", "bonds_angstrom": {"Si5": 1.483}}, {"atom": "Si4", "bonds_angstrom": {"H290": 1.485, "O108": 1.644, "Si15": 2.332, "Si10": 2.335}, "bond_angles_degrees": [105.3, 106.4, 108.6, 109.6, 113.1, 113.3]}]}, "near_atoms_in_HSE06_angstrom": {"start": {"H291": [-1.34, 1.04, -1.94], "H290": [-0.69, 0.83, -2.22], "Si5": [1.78, 1.31, 0.25], "O115": [1.82, 0.69, -1.31], "Si4": [-1.73, -2.01, 0.38], "Si13": [-0.12, 2.21, 1.45], "Si14": [2.51, -0.45, 1.64], "Si10": [-2.92, -0.46, 1.65], "Si15": [-0.2, -3.18, 1.69], "O110": [-2.92, 2.28, -0.03], "Si2": [-1.83, 3.4, 0.4], "O108": [-2.84, -3.13, -0.1], "Si1": [-4.01, 1.12, 0.33], "Si6": [3.39, 3.12, 0.34], "O112": [-1.37, 4.14, -0.95], "O111": [-4.44, 0.48, -1.11], "O260": [0.17, 4.28, -2.93], "O167": [-2.15, 0.38, -4.89], "Si276": [-0.63, 5.21, -1.88], "Si19": [-4.37, -1.86, 2.86], "Si20": [-1.56, -4.58, 3.01], "Si3": [-3.93, -4.31, 0.21], "Si155": [-5.07, 1.14, -2.43], "O181": [-4.58, 2.68, -2.57], "O151": [-4.54, 0.42, -3.8]}, "top, those over 0.1 Å from the start": {"H291": [0.0, 0.0, 0.0], "H290": [-0.74, -0.9, -0.33], "Si5": [1.56, 1.15, 0.2], "Si4": [-1.72, -1.92, 0.49], "O108": [-2.78, -3.01, -0.15], "Si6": [3.23, 3.04, 0.31], "Si3": [-3.88, -4.2, 0.18]}, "end, those over 0.1 Å from the start": {"H291": [0.41, 1.92, -0.26], "H290": [-1.23, -1.32, -0.83], "Si5": [1.78, 1.38, -0.09], "O115": [1.98, 0.63, -1.54], "Si4": [-1.84, -1.94, 0.37], "Si13": [-0.4, 2.36, 1.88], "Si14": [2.34, -0.3, 1.53], "Si10": [-3.0, -0.42, 1.71], "Si15": [-0.31, -3.13, 1.67], "Si2": [-1.91, 3.46, 0.51], "O108": [-2.97, -3.03, -0.12], "Si6": [3.33, 3.2, 0.28], "O112": [-1.23, 4.07, -0.82], "O167": [-2.01, 0.36, -4.91], "Si19": [-4.47, -1.81, 2.9], "Si20": [-1.65, -4.5, 3.03], "Si3": [-4.03, -4.23, 0.21], "Si155": [-4.93, 1.07, -2.45], "O181": [-4.48, 2.62, -2.58], "O151": [-4.34, 0.34, -3.78]}}, "other_routes_in_r²SCAN": ["Its top lies 0.09 eV over the given one's."], "run_times": ["r²SCAN relaxation in our DFT code (289 atoms): 183 s on 16 vCPUs (AMD EPYC).", "r²SCAN single point with a search for lower states in our DFT code, 5 runs (288 to 290 atoms): 187 to 605 s each on 32 vCPUs (AMD EPYC, Intel Xeon).", "sketches of the reaction's routes from a model of springs: 4 s on 2 vCPUs (AMD EPYC).", "searches for saddles and their ends with a learned potential, and not DFT (290 atoms): 51 s on one shared H100.", "r²SCAN single point in our DFT code, 2 runs (290 atoms): 150 to 154 s each on 16 vCPUs (AMD EPYC).", "r²SCAN relaxation of a reaction's end in our DFT code, 7 runs (288 to 290 atoms): 301 to 573 s each on 16 vCPUs (AMD EPYC, Intel Xeon).", "r²SCAN elastic band in our DFT code, 3 runs (290 atoms): 2,497 to 4,052 s each on 32 vCPUs (AMD EPYC, Intel Xeon).", "HSE06 relaxation in our DFT code (289 atoms): 627 s on 32 vCPUs (AMD EPYC).", "HSE06 single point with a search for lower states in our DFT code, 5 runs (288 to 290 atoms): 57 to 73 s each on one H200.", "HSE06 relaxation of a reaction's end in our DFT code, 3 runs (288 to 290 atoms): 32 to 50 s each on one H200.", "HSE06 elastic band in our DFT code (290 atoms): 460 s on one H200.", "HISS single point with a search for lower states in our DFT code, 5 runs (288 to 290 atoms): 77 to 122 s each on one H200.", "RPBE single point with a search for lower states in our DFT code, 5 runs (288 to 290 atoms): 129 to 393 s each on 32 vCPUs (AMD EPYC, Intel Xeon).", "r²SCAN+rVV10 single point with a search for lower states in our DFT code, 5 runs (288 to 290 atoms): 202 to 314 s each on 32 vCPUs (AMD EPYC, Intel Xeon).", "LC-ωPBE single point with a search for lower states in our DFT code, 5 runs (288 to 290 atoms): 132 to 158 s each on one H200.", "r²SCAN displacements of hydrogen in our DFT code, 3 runs (290 atoms): 1,616 to 2,290 s each on 16 vCPUs (Intel Xeon)."]}